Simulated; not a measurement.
{"formula": "La3YSn2", "space_group": "Ibam", "property": "orbital make-up of the electronic states", "method": {"name": "r²SCAN, with Löwdin's projections of the states", "program": "our DFT code", "known_error": "In our tests on 61 crystals, our DFT code and VASP agreed within 0.05 eV on a centre and 1 point on a share nine times in ten, but another choice of orbitals often changes a share by 10 to 60% of itself, and typically moves a centre by 0.1 eV, or by 0.3 for an early metal's d and 0.7 for a metal's p."}, "notes": ["Our DFT code projects the states on free atoms' orbitals, made orthogonal by Löwdin's method, and our own script averages over energy, so counts and shares are approximate.", "A shell's centre is the mean energy of the middle 80% of its filled states, over all its element's atoms, and its marks are the means around their 10% and 90% points. Its count includes its share of the bonds, so a formally empty shell has one too.", "Energies are from the Fermi level, and states are counted down to −12 eV, or −17 for La 5d, Y 4d, Sn 5s and Sn 5p. A shell may have gaps between its marks, so its centre is a mean and needn't be a level. Weight in a distant band can pull a mark far out, and the centre too.", "Densities of states are of both spins, and are converged to about 5%, except beside narrow peaks and in dips. Those at the Fermi level are averaged over about 0.1 eV, so beside a steep edge they take in its tail.", "The rest of the states lies in shells that aren't named, such as most elements' outer s, or in no orbital, as between the atoms. Most metals' empty p shells aren't projected on, so their neighbours' counts and shares take in part of that weight.", "The d shells of La and Y are wide enough to take in part of the neighbours' states, so their weight in the filled states and at the Fermi level can be too high.", "The f shell of La is empty in the free atom, so its count is mixed in from other states, and its weight in the filled states and at the Fermi level depends much on the projection.", "These states are calculated without spin–orbit coupling, which would split Sn 5p.", "The remaining notes are on the crystal's structure and ground state.", "r²SCAN can give a metal moments that are too large, or that the real one lacks, and can choose the wrong order."], "values": {"filled_shells": {"La 5d": {"electrons_per_atom": 2.1, "centre_eV": -1.52, "lower_mark_eV": -4.7, "upper_mark_eV": -0.3}, "La 4f": {"electrons_per_atom": 0.1, "centre_eV": -1.12, "lower_mark_eV": -3.0, "upper_mark_eV": -0.2}, "Y 4d": {"electrons_per_atom": 2.0, "centre_eV": -1.53, "lower_mark_eV": -4.5, "upper_mark_eV": -0.3}, "Sn 5s": {"electrons_per_atom": 1.4, "centre_eV": -7.1, "lower_mark_eV": -7.4, "upper_mark_eV": -6.3}, "Sn 5p": {"electrons_per_atom": 3.1, "centre_eV": -1.75, "lower_mark_eV": -2.8, "upper_mark_eV": -0.9}}, "states_at_the_fermi_level_per_eV_per_atom": 0.69, "mean_states_per_eV_per_atom_in_ranges_from_the_fermi_level": {"−1.5 to 0 eV": 0.82, "−0.3 to 0 eV": 0.62, "0 to 0.3 eV": 0.82, "0 to 1.5 eV": 1.26}, "shares_at_the_fermi_level_percent": {"La 5d": 55, "Y 4d": 24, "Sn 5p": 9, "La 4f": 6, "Sn 5s": 1, "the rest": 7}, "states_at_the_fermi_level_per_eV_per_atom_of_its_element": {"La 5d": 0.76, "La 4f": 0.079, "Y 4d": 0.98, "Sn 5s": 0.011, "Sn 5p": 0.18}}, "structure": {"cell": {"a": 6.727, "b": 17.713, "c": 6.753}, "sites": [["La", "4a", 0, 0, 0.25], ["La", "8j", 0.2499, 0.1801, 0], ["Y", "4b", 0.5, 0, 0.25], ["Sn", "8j", 0.2391, 0.3697, 0]], "relaxed_in": "r²SCAN", "starting_structure": "a calculated one from the Alexandria database"}, "ground_state": {"method": "r²SCAN", "program": "our DFT code", "energy_above_hull_meV_per_atom": 26, "magnetic_order": "ferromagnetic"}, "notes_on_the_results": {"notes": ["Within 1.5 eV of the Fermi level the density of states, per eV and atom and averaged over about 0.1 eV, is highest (2.97) at the upper end of that range. Within 1.5 eV of the Fermi level it is lowest (0.53) at −0.35 eV."]}, "run_times": {"this_property": ["Our DFT code, r²SCAN single point with density of states (12 atoms, 6×6×6 k-mesh, 11×11×11 k-mesh for the density of states, spin-polarised): 4.1 min on 16 vCPUs (AMD EPYC)."]}}